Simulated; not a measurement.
{"formula": "C14H13NO2", "space_group": "P-1", "property": "Bader charges", "method": {"name": "r²SCAN+rVV10, with Bader's analysis of the density", "program": "our DFT code", "known_error": "In our tests on over 100 crystals, our DFT code's and VASP's mean charges of an element differed by 0.01 e in the median, and by about 0.3 e at most, in perchlorates, where our DFT code's match a calculation with all the electrons."}, "notes": ["Sites are numbered by element in the order of the structure's list, and are given only where an element's atoms differ by 0.05 e or more.", "A Bader charge is not an oxidation state: in a salt it's usually smaller, and in an alloy it also counts how the atoms share the space.", "Our own script averages the atoms' charges, and gives any maximum of the density on a bond between two like atoms of a non-metal or metalloid to those atoms.", "The remaining notes are on the crystal's structure and ground state.", "In a crystal of molecules, the gap in r²SCAN+rVV10 was typically 35 to 45% narrower than by G₀W₀ in our tests."], "values": {"mean_charges_e": {"C": 0.15, "H": 0.13, "O": -1.25, "N": -1.35}, "charges_of_unlike_sites_e": {"C1": -0.01, "C2": -0.04, "C3": -0.04, "C4": 0.48, "C5": 0.4, "C6": 0.0, "C7": -0.02, "C8": -0.03, "C9": 1.59, "C10": -0.02, "C11": -0.04, "C12": -0.04, "C13": -0.03, "C14": -0.04, "H1": 0.04, "H2": 0.06, "H3": 0.07, "H4": 0.02, "H5": 0.09, "H6": 0.05, "H7": 0.49, "H8": 0.01, "H9": 0.66, "H10": 0.04, "H11": 0.04, "H12": 0.07, "H13": 0.06}, "mean_basin_volumes_Å3": {"C": 10.2, "H": 6.1, "O": 16.2, "N": 14.2}}, "structure": {"cell": {"a": 6.319, "b": 7.143, "c": 13.349, "alpha": 90.71, "beta": 93.15, "gamma": 113.14}, "sites": [["C", "2i", -0.0007, 0.3659, 0.1131], ["C", "2i", 0.0225, 0.9348, 0.668], ["C", "2i", 0.0323, 0.0986, 0.7276], ["C", "2i", 0.0333, 0.5058, 0.8118], ["C", "2i", 0.1401, 0.8253, 0.2846], ["C", "2i", 0.1589, 0.1606, 0.4043], ["C", "2i", 0.1643, 0.3374, 0.4677], ["C", "2i", 0.1842, 0.8172, 0.918], ["C", "2i", 0.2175, 0.4221, 0.066], ["C", "2i", 0.2529, 0.5665, 0.7739], ["C", "2i", 0.3226, 0.92, 0.3561], ["C", "2i", 0.3321, 0.0861, 0.4143], ["C", "2i", 0.3984, 0.8732, 0.8803], ["C", "2i", 0.4315, 0.7441, 0.8089], ["H", "2i", 0.0102, 0.2938, 0.5103], ["H", "2i", 0.1561, 0.8761, 0.6795], ["H", "2i", 0.1695, 0.1635, 0.786], ["H", "2i", 0.1687, 0.4641, 0.4213], ["H", "2i", 0.1536, 0.9144, 0.9733], ["H", "2i", 0.2815, 0.4728, 0.7164], ["H", "2i", 0.3003, 0.6856, 0.1962], ["H", "2i", 0.3143, 0.3925, 0.5213], ["H", "2i", 0.3766, 0.3497, 0.9647], ["H", "2i", 0.4599, 0.8648, 0.364], ["H", "2i", 0.4783, 0.1598, 0.4678], ["H", "2i", 0.4005, 0.2162, 0.2206], ["H", "2i", 0.4615, -0.0139, 0.0938], ["O", "2i", 0.2208, 0.2953, 0.9942], ["O", "2i", 0.391, 0.5795, 0.0905], ["N", "2i", 0.1466, 0.6674, 0.2233]], "relaxed_in": "r²SCAN+rVV10", "starting_structure": "a measured one from the Crystallography Open Database"}, "ground_state": {"method": "r²SCAN+rVV10", "program": "our DFT code", "energy_above_hull_meV_per_atom": 152, "magnetic_order": "none"}, "notes_on_the_results": {"notes": ["The basins leave out 3% of the cell, where the density is under 0.001 electrons per bohr³.", "The remaining notes are on the crystal's structure and ground state.", "Its volume ends 8% smaller than in the measured structure from which it began. The calculation leaves out thermal and zero-point expansion."]}, "run_times": {"this_property": ["Our DFT code, r²SCAN+rVV10 single point with Bader charges (60 atoms, 90 k-points): 32 s on 16 vCPUs (AMD EPYC)."]}}